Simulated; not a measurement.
{"formula": "Co2Ta4Se13", "space_group": "C2/m", "property": "Bader charges", "method": {"name": "r²SCAN+rVV10, with Bader's analysis of the density", "program": "our DFT code", "known_error": "In our tests on over 100 crystals, our DFT code's and VASP's mean charges of an element differed by 0.01 e in the median, and by about 0.3 e at most, in perchlorates, where our DFT code's match a calculation with all the electrons."}, "notes": ["Sites are numbered by element in the order of the structure's list, and are given only where an element's atoms differ by 0.05 e or more.", "A Bader charge is not an oxidation state: in a salt it's usually smaller, and in an alloy it also counts how the atoms share the space.", "Our own script averages the atoms' charges, and gives any maximum of the density on a bond between two like atoms of a non-metal or metalloid to those atoms.", "Electrons between the atoms, as in an electride, count as an atom's unless the density has a maximum there.", "The values leave out spin–orbit coupling."], "caution": "The crystal's structure or ground state is in some doubt; see the notes after the results.", "structure": {"cell": {"a": 13.161, "b": 3.399, "c": 19.562, "beta": 108.05}, "sites": [["Co", "4i", 0.2328, 0, 0.2859], ["Ta", "4i", 0.2556, 0, 0.5908], ["Ta", "4i", 0.3683, 0, 0.8402], ["Se", "2a", 0, 0, 0], ["Se", "4i", 0.0266, 0, 0.8727], ["Se", "4i", 0.1295, 0, 0.4534], ["Se", "4i", 0.1799, 0, 0.7584], ["Se", "4i", 0.2012, 0, 0.0832], ["Se", "4i", 0.3782, 0, 0.3932], ["Se", "4i", 0.3962, 0, 0.7133]], "relaxed_in": "r²SCAN+rVV10", "starting_structure": "a calculated one from the Open Quantum Materials Database"}, "values": {"mean_charges_e": {"Co": 0.24, "Ta": 1.74, "Se": -0.57}, "charges_of_unlike_sites_e": {"Se1": 0.15, "Se2": -0.62, "Se3": -0.83, "Se4": -0.46, "Se5": -0.59, "Se6": -0.64, "Se7": -0.67}, "mean_basin_volumes_Å3": {"Co": 11.1, "Ta": 13.1, "Se": 26.2}}, "ground_state": {"method": "r²SCAN+rVV10", "program": "our DFT code", "energy_above_hull_meV_per_atom": 50, "magnetic_order": "none"}, "notes_on_the_results": {"notes": ["The remaining notes are on the crystal's structure and ground state.", "The ground state's bands, in r²SCAN+rVV10, touch or overlap only slightly, and that functional can close a real gap."]}, "run_times": {"this_property": ["Our DFT code, r²SCAN+rVV10 single point with Bader charges (19 atoms, 216 k-points): 67 s on 16 vCPUs (Intel Xeon)."]}}